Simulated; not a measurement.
{"formula": "Sr4Pd", "space_group": "Pm-3m", "property": "relaxed structure and formation energy", "method": {"name": "r²SCAN", "program": "dft", "known_error": "On alloys and other crystals with few anions or none in our tests, it missed measured formation enthalpies by 0.05 eV per atom and volumes by 1.5% on average. Its competing phases and elements may have used any of our builds. Put on one zero, their energies agreed within 0.13 meV per atom in nine of ten, but about one magnetic run in fifty ended in another state."}, "notes": ["A learned potential took the relaxation's first steps, and DFT finished it. No distortion of lower symmetry was looked for, except any that an order of spins or orbitals brings, so the crystal may be unstable against one.", "The hull is built from a list of measured and predicted phases of these elements, in the same method. Most of those were relaxed by a learned potential and then loosely by DFT, which in a few left the potential's cell as it was.", "In our tests the cohesive energies of 22 transition metals missed by 0.4 eV per atom on average, and a compound carries its elements' errors in proportion.", "The states at the Fermi level are averaged over about 0.1 eV.", "A label such as Sr1 counts that element's sites, in the structure's order."], "values": {"formation_energy_eV_per_atom": -0.28, "energy_above_hull_meV_per_atom": 14, "cohesive_energy_eV_per_atom": 2.54, "band_gap_eV": 0.0, "states_at_fermi_level_per_eV_per_atom": 0.68, "unenhanced_sommerfeld_coefficient_mJ_per_K2_per_mol_of_atoms": 1.61, "density_g_per_cm3": 3.33, "volume_Å3_per_atom": 45.54, "magnetic_order": "none", "list_of_orders": [{"order": "parallel spins", "energy_meV_per_magnetic_atom": -13.0}, {"order": "no moments", "energy_meV_per_magnetic_atom": 0}], "dimensions_of_bonding": 3, "is_polar": false, "nearest_neighbours_Å": {"Sr–Pd": 3.05, "Sr–Sr": 4.32}, "neighbours": {"Sr1": "12 Sr at 4.32 Å [cuboctahedron]", "Sr2": "2 Pd at 3.05 Å (180° apart) and 12 Sr at 4.32 Å", "Pd": "6 Sr at 3.05 Å [octahedron]"}, "lowest_mixture_of_other_formulas": [{"formula": "Sr6Pd", "space_group": "Pnma", "share_of_atoms": 0.636, "formation_energy_eV_per_atom": -0.217, "structure_is_from": "Alexandria"}, {"formula": "Sr7Pd3", "space_group": "Pnma", "share_of_atoms": 0.364, "formation_energy_eV_per_atom": -0.425, "structure_is_by_analogy": true}], "energy_above_that_mixture_meV_per_atom": 13}, "structure": {"cell": {"a": 6.106}, "sites": [["Sr", "1a", 0, 0, 0], ["Sr", "3c", 0, 0.5, 0.5], ["Pd", "1b", 0.5, 0.5, 0.5]], "relaxed_in": "r²SCAN", "before_relaxation": {"source": "a calculated one from the Alexandria database", "space_group": "Pm-3m", "cell": {"a": 6.102}, "sites": [["Sr", "1a", 0, 0, 0], ["Sr", "3c", 0, 0.5, 0.5], ["Pd", "1b", 0.5, 0.5, 0.5]]}}, "notes_on_the_results": {"notes": ["The formation energy is relative to fcc Sr (ferromagnetic in r²SCAN, unlike the real metal; the moments lower that metal by about 8 meV per Sr atom) and fcc Pd (ferromagnetic in r²SCAN, unlike the real metal; the moments lower that metal by about 10 meV per Pd atom).", "The crystal lies 14 meV per atom above another structure of this formula, one from OQMD in space group I4/mmm. That structure has a formation energy of −0.294 eV per atom and 46.5 Å³ per atom, and is listed with 5 atoms in its primitive cell. On its own mesh of k-points, that structure's gap is zero in r²SCAN.", "This is the lowest state found from four collinear starts. The list's distances and energies, per magnetic atom, are from rougher runs with fewer k-points, on the structure relaxed from parallel spins. With the two compared states relaxed and with the full k-points, the lowest of them loses its moments. The atoms that count as magnetic here are 1/4 of the Sr."]}, "run_times": {"relaxation_and_ground_state": ["The learned potential PET-MAD, first guess at the structure, which DFT may not use (5 atoms): 17 s on 4 vCPUs (AMD EPYC).", "r²SCAN single point, 6 runs: from 5 s (5 atoms, 128 k-points, light settings) to 43 s (10 atoms, 64 k-points, spin-polarised, light settings) on 4 vCPUs (AMD EPYC), summing to 1.7 min.", "r²SCAN relaxation, 2 runs (5 atoms): 10 s (256 k-points, 4 steps) and 12 s (500 k-points, 3 steps) on 4 vCPUs (AMD EPYC).", "r²SCAN relaxation, 2 runs (5 atoms, 500 k-points, spin-polarised, 3 steps): 10 to 11 s each on 16 vCPUs (AMD EPYC).", "r²SCAN single point with band energies (5 atoms, 256 k-points, bands at 72 k-points): 10 s on 4 vCPUs (AMD EPYC).", "Together these used 16 vCPU-minutes."]}}